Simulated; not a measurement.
{"film": "amorphous In–Ga oxide (In:Ga = 2:1)", "defect": "an oxygen vacancy", "method": "Plane-wave PAW DFT in VASP 6.6.1, with the potentials In_d, Ga_d_GW, Zn, O and H, at 450 eV, in a periodic amorphous cell of about 72 metal atoms, made self-consistent at the one k-point (¼, ¼, ¼). Each run begins with a rough one in PBEsol, which in a charged cell gives a BRMIX warning, as it starts from neutral atoms. Every run is a single point at a structure that r²SCAN relaxed in our DFT code, in a cell that a learned potential had quenched. A defect's structure is a minimum from a search about one site. It needn't be the lowest there, nor its charge the stable one. The cell has one defect for about 100 O, and a uniform background cancels any charge. Its O are matched to the perfect film's by the least movement, which also names any vacant site, and a distance from the defect is from the nearest of that site and its H. r²SCAN and LAK are meta-GGAs, and HSE06 is a screened hybrid. A quadrupole coupling, as NMR sees it, is C_Q = eQV_zz/h, where V_zz is the largest principal value in size of the electric field gradient at the nucleus, with the atoms at rest and no spin. η is that tensor's asymmetry, from 0 to 1, and near 1 the sign of C_Q means little. Q is 2.85783 for ²H, −25.58 for ¹⁷O, 772 for ¹¹⁵In, 107 for ⁷¹Ga and 122 for ⁶⁷Zn, in mb (Pyykkö, Mol. Phys. 116, 1328, 2018), the last good to 8%. The cores are frozen, so their polarisation is left out. The atoms described are any H, any hydroxyl's O, the nearest metal to any H on metal and, where electrons are trapped, the nearby metal or pair of metals whose spheres gain most s electrons in r²SCAN. Beside an H, those must also match the metals that hold the electrons in our DFT code. If that leaves no O or no metal, the most changed one is added, which is that within 4 Å whose 1s level the defect moves most, up or down. In, Ga and Zn count as bonded to O within 2.65, 2.35 and 2.5 Å, and to H within 2.45, 2.2 and 2.25, and H to O within 1.3.", "film's_making": "The film is modelled by 8 cubic, periodic and stoichiometric cells of 180 atoms, with no surface and no hydrogen of their own. A learned potential cooled each from a melt, at 10 K/ps from 1,900 to 700 K, at no pressure. r²SCAN relaxed the cells to zero pressure, though a cube keeps a shear stress of about 1 GPa, and aged them: it put a vacancy (neutral, and +2) or a proton at each O, or a hydride beside each metal atom, relaxed, undid that and relaxed again, and kept any form that was over 0.04 eV lower with no O–O or metal–metal bond. A wider search can still find lower ones. A sputtered or ALD film isn't made so, and its structure may differ.", "known_errors": "Against PySCF's r²SCAN with all electrons in 11 small molecules, the gradients at In, Ga and Zn were on average 10 to 12% too small with the usual potentials, and 2 to 4% with semicore ones, which free the next s and p shells. With either they were about 4% too small at O, and 3% too large at H. In four cells of amorphous InGaZnO₄, semicore potentials raised In's by 10%, Ga's by 9% and Zn's by 4%. No value here is corrected for that. In five defects' cells with the usual potentials, a cutoff of 600 eV or four k-points moved an element's in r²SCAN by under 1% on average. No larger cell was tried, and no second code has repeated a film.", "lab_check": "Against seven measured couplings of Zn, Ga and O in crystalline oxides and hydroxides, r²SCAN's median miss was 20%, which misses our bar of 15%, LAK's 20% and HSE06's 18%. r²SCAN's were 20 to 26% too small at three Ga, 43% at the one Zn, and up to 17% too large at three O. With semicore potentials, which we tried afterwards, its median miss was 18%. We found none at In or H, or in a film.", "series": "Quadrupole couplings: oxygen vacancies in amorphous In–Ga oxide (In:Ga = 2:1)", "cell": {"name": "cell 8, site 99", "atoms_with_no_defect": "In48 Ga24 O108", "side_Å": 13.11, "film's_density_g/cm³": 6.44}, "charge": "+2", "metals_about_the_vacant_site_in_the_perfect_film": "In2Ga2", "atoms_within_4_Å_of_the_defect_or_described_below,_by_their_numbers_in_this_cell,_xyz_in_Å": "the vacant site: 0.00 0.00 0.00; O 94: 1.42 0.71 0.11; In 27: -1.00 -1.23 -0.87; O 86: -1.82 0.40 0.14; Ga 62: 1.55 -0.87 1.09; In 16: -0.61 1.89 0.89; O 120: 0.19 -0.16 -2.31; O 173: 0.10 -1.96 1.40; Ga 60: 1.24 1.46 -1.77; O 127: -0.17 2.52 -1.01; O 111: 0.38 -2.89 -1.24; O 78: 1.56 -0.28 2.91; O 140: 2.98 -1.55 0.22; Ga 48: 2.50 2.17 0.70; O 176: 1.18 2.67 1.88; O 174: -1.02 1.41 3.03; O 119: -2.27 -2.77 -0.04; O 122: -2.69 -1.23 -2.18; In 2: -3.32 0.65 -1.47; O 131: 2.68 0.50 -2.60; Ga 68: 1.44 -1.19 -3.35", "about_this_form": ["The film doesn't go back once this defect is undone, so its changes include a lasting rearrangement."], "nuclei": [{"nucleus": "¹⁷O of atom 122", "is": "the most changed O within 4 Å", "neighbours_(and_how_many_O_each_metal_has)": "Ga at 2.07 Å (6 O), In at 2.11 Å (6 O), In at 2.14 Å (6 O), In at 2.42 Å (7 O)", "from_the_defect_Å": 3.67, "in_the_perfect_film": "In at 2.00 Å (5 O), In at 2.04 Å (6 O), In at 2.19 Å (6 O)", "moved_from_there_Å": 1.45, "in_the_perfect_film_in_r²SCAN": {"C_Q_MHz": 4.64, "η": 0.55}, "C_Q_MHz": {"r²SCAN": -1.87, "LAK": -1.72, "HSE06": -2.0}, "η": {"r²SCAN": 0.72, "LAK": 0.68, "HSE06": 0.79}}, {"nucleus": "¹¹⁵In of atom 2", "is": "the most changed metal within 4 Å", "neighbours": "O at 2.11, 2.12, 2.17, 2.19, 2.21 and 2.25 Å; nearest metal In at 3.05 Å", "from_the_defect_Å": 3.69, "in_the_perfect_film": "O at 2.00, 2.10, 2.14, 2.15 and 2.18 Å; nearest metal In at 3.15 Å", "moved_from_there_Å": 0.43, "in_the_perfect_film_in_r²SCAN": {"C_Q_MHz": 146, "η": 0.84}, "C_Q_MHz": {"r²SCAN": 72, "LAK": 71, "HSE06": 77}, "η": {"r²SCAN": 0.88, "LAK": 0.88, "HSE06": 0.86}}], "other_atoms_within_4_Å": {"columns": "the atom (and its neighbours), its distance from the defect in Å, C_Q in MHz in the perfect film in r²SCAN, the same here in r²SCAN, LAK and HSE06, and η here in r²SCAN", "rows": ["O 94 (InGa3, was InGa2) 1.59 6.26 3.90 3.74 3.95 0.93", "In 27 (6 O) 1.81 -225 157 158 165 0.26", "O 86 (In3, was In3Ga) 1.87 -2.64 4.51 4.20 4.76 0.53", "Ga 62 (4 O) 2.08 17.3 21.2 21.2 21.9 0.92", "In 16 (6 O) 2.17 170 282 280 296 0.13", "O 120 (In2Ga2) 2.32 -2.42 1.76 1.66 1.84 0.33", "O 173 (In3Ga, was In2Ga) 2.41 5.34 4.17 3.90 4.41 0.69", "Ga 60 (6 O, was 5 O) 2.60 21.4 -18.2 -18.4 -18.8 0.84", "O 127 (In2Ga) 2.72 3.96 4.35 4.02 4.58 0.14", "O 111 (In3Ga) 3.16 2.81 2.56 2.52 2.58 0.92", "O 78 (In2Ga2) 3.32 1.57 1.50 1.37 1.60 0.79", "O 140 (In2Ga) 3.37 -3.72 -3.48 -3.33 -3.62 0.64", "Ga 48 (4 O) 3.39 -13.9 19.8 20.0 20.5 0.75", "O 176 (InGa2) 3.47 -4.89 -3.77 -3.65 -3.83 0.74", "O 174 (In2Ga2) 3.50 -3.61 -3.07 -2.95 -3.16 0.38", "O 119 (In3Ga) 3.58 1.86 -1.72 -1.65 -1.80 0.79", "O 131 (InGa3, was InGa2) 3.77 -3.84 2.87 2.77 2.96 0.60", "Ga 68 (5 O) 3.84 -17.5 -16.3 -16.4 -16.9 0.82"]}, "run_times": ["r²SCAN ground state, with core levels and field gradients, in VASP, 2 runs (179 to 180 atoms): 632 to 670 s each on 16 vCPUs (Intel Xeon).", "LAK ground state, with core levels and field gradients, in VASP (179 atoms): 1,567 s on 16 vCPUs (Intel Xeon).", "HSE06 ground state, with core levels and field gradients, in VASP (179 atoms): 2,660 s on 16 vCPUs (AMD EPYC)."]}